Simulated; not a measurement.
{"reaction": "GeMe3(SH) → GeMe3 + SH", "what": "Loss of SH from trimethyl(sulfanyl)germane as a radical, in the gas", "ligands": {"Me": "methyl", "SH": "sulfanyl"}, "about": "Each species is calculated as one uncharged molecule in vacuum, in its lowest form found, whatever its form in a real solid, liquid or vapour. Molecules are chosen to fill series, and some have never been made.", "series": ["Loss of SH from MMe3(SH) as a radical, in the gas", "Loss of X from GeMe3X as a radical, in the gas", "Loss of SH from Ge(SH)Z3 as a radical, in the gas"], "method": {"program": "The DFT code, in Gaussian basis sets, with all electrons and scalar relativity (X2C).", "structures": "Shapes, conformers and spins were searched with the learned potential OrbMol-v2. The lowest few of each spin were then relaxed in PBE0-D3(BJ), which also gave the harmonic vibrations. That used x2c-TZVPPall on C and H, and the energies' basis on other atoms.", "energies": "Single points on those structures, each with a search for lower electronic states, in x2c-TZVPPall (quadruple zeta from K on) with added diffuse functions, and with no counterpoise correction. Open shells are unrestricted, and so is a singlet where that lowers it. Each species has the spin that is lowest in ωB97M-V, which is the main method. ωB97M(2) is a double hybrid.", "CCSD(T)": "On restricted Hartree–Fock orbitals, in x2c-TZVPPall, plus MP2's change on going to x2c-QZVPPall with added diffuse functions. Hf to Hg instead have cc-pwCVTZ-PP and cc-pwCVQZ-PP, with core potentials. The valence is correlated, with any shells just under it, and the rest is frozen. It isn't extrapolated to a complete basis.", "thermal_terms": "An ideal gas at 1 bar, of rigid rotors with PBE0-D3(BJ)'s unscaled harmonic vibrations. The entropy of modes under about 100 cm⁻¹ is damped by Grimme's formula. Only one conformer counts, so entropies and free energies of floppy molecules are rough. All the methods share these terms, and the spin–orbit shift.", "charges_and_bond_orders": "Intrinsic charges and spin populations come from the DFT code's own form of intrinsic atomic orbitals, and bond orders are Wiberg–Mayer indices in similar orbitals.", "spin_orbit_coupling": "Only degenerate radicals' first-order lowering is counted, from their PBE0 orbitals, or for a free atom from the DFT code's built-in PBE atom."}, "check_against_measurements": "This reaction counts as unchecked, as the check had too few cases like it. On 36 measured main-group bond enthalpies (nearly all to H, halogens or alkyls, and none of them to Ga or In), ωB97M-V is off by a mean of 10 kJ/mol (3.1%), and passes the marks that were set beforehand.", "check_of_the_search": "Of 139 random reactions that were searched again, with 2.5 times the effort and other random starts, 0 of 263 species and 2 of 32 saddles came out over 4 kJ/mol lower. The largest fall in a barrier was 41 kJ/mol (13%). The reaction enthalpies moved by a mean of 0.1 kJ/mol (0.04%). That leaves out 1 whose repeat hadn't ended.", "products_less_reactants": {"enthalpy_at_298_K_kJ_per_mol": {"ωB97M-V": 348.4, "PBE0-D3(BJ)": 346.0, "r²SCAN-D4": 338.9, "ωB97M(2)": 354.0, "CCSD(T)": 349.1}, "agreement": "The 5 values agree on its sign. They span 15 kJ/mol, or 4% of ωB97M-V's.", "its_parts_kJ_per_mol": {"ωB97M-V electronic energy": 359.1, "spin–orbit shift": -2.3, "PBE0-D3(BJ) zero-point energy": -11.9, "heating to 298 K": 3.5}, "PBE0-D3(BJ)_entropy_at_298_K_J_per_mol_K": 145, "ωB97M-V_Gibbs_energy_at_1_bar_kJ_per_mol": {"298 K": 305, "500 K": 275, "700 K": 246}, "D3(BJ)_dispersion's_part_of_PBE0's_value_kJ_per_mol": 9.3}, "the_broken_bond_in_PBE0-D3(BJ)": {"ligand": "SH", "distances_Å": {"Ge–S": 2.242}, "bond_order": 0.92, "relaxed_force_constant_N_per_m": 198, "ligand's_intrinsic_charge_e": -0.26, "ligand's_Bader_charge_e": -0.48, "electronic_energy_to_part_the_unrelaxed_fragments_kJ_per_mol": 357, "their_relaxation_afterwards_kJ_per_mol": {"the rest": -1, "the ligand": 0}}, "ceilings_on_the_rate": {"method": "A rough ceiling, as no path was searched: the equilibrium constant, times the rate at which the two products would rejoin if every collision of hard spheres 5 Å across did so, and at most kT/h. A barrier to rejoining, a change of spin or the need to line up makes the real rate lower, perhaps by powers of ten. It's the forward rate alone, in the high-pressure limit, so a small molecule at a reactor's pressure can be far slower, and a surface far faster. The rates aren't checked against measurements, and an error of 10 kJ/mol changes one 8-fold at 300 °C. The methods share their entropies, whose error can be tenfold too, and isn't in the spread.", "200 °C": {"log10_of_the_rate_per_s": {"ωB97M-V": -21.0, "PBE0-D3(BJ)": -20.7, "r²SCAN-D4": -19.9, "ωB97M(2)": -21.6, "CCSD(T)": -21.0}, "spread_across_methods_in_powers_of_ten": 1.7, "in_ωB97M-V": {"set_by": "the products' parting", "ΔH_kJ_per_mol": 348, "log10_of_the_prefactor_of_exp(−ΔH/RT)_per_s": 17.5}}, "300 °C": {"log10_of_the_rate_per_s": {"ωB97M-V": -14.3, "PBE0-D3(BJ)": -14.1, "r²SCAN-D4": -13.4, "ωB97M(2)": -14.8, "CCSD(T)": -14.4}, "spread_across_methods_in_powers_of_ten": 1.4, "in_ωB97M-V": {"set_by": "the products' parting", "ΔH_kJ_per_mol": 347, "log10_of_the_prefactor_of_exp(−ΔH/RT)_per_s": 17.4}}, "400 °C": {"log10_of_the_rate_per_s": {"ωB97M-V": -9.6, "PBE0-D3(BJ)": -9.4, "r²SCAN-D4": -8.9, "ωB97M(2)": -10.0, "CCSD(T)": -9.7}, "spread_across_methods_in_powers_of_ten": 1.2, "in_ωB97M-V": {"set_by": "the products' parting", "ΔH_kJ_per_mol": 347, "log10_of_the_prefactor_of_exp(−ΔH/RT)_per_s": 17.3}}}, "species": [{"species": "GeMe3(SH)", "name": "trimethyl(sulfanyl)germane", "formula": "C3H10GeS", "spin": "singlet", "starts_relaxed": {"by the learned potential": 24, "by DFT, until clearly higher": 2}, "in_PBE0-D3(BJ)": {"bonds_to_the_centre": [{"ligand": "Me", "count": 3, "distances_Å": {"Ge–C": 1.946}, "bond_order": 0.9, "relaxed_force_constant_N_per_m": 259, "ligand's_intrinsic_charge_e": -0.24}, {"ligand": "SH", "count": 1, "distances_Å": {"Ge–S": 2.242}, "bond_order": 0.92, "relaxed_force_constant_N_per_m": 198, "ligand's_intrinsic_charge_e": -0.26}], "angles_degrees": {"C–Ge–C": [111, 112], "C–Ge–S": [104, 109]}, "centre's_charge_e": {"intrinsic": 0.97, "Bader": 1.59}, "dipole_moment_D": 2.18, "highest_filled_level_eV": -6.87, "orbital_gap_eV": 6.48, "zero_point_energy_kJ_per_mol": 313.2, "entropy_at_298_K_J_per_mol_K": 404, "strongest_harmonic_infrared_bands_[cm⁻¹,km/mol]": [[382, 32], [615, 48], [847, 154], [1259, 33], [3057, 20]], "atoms_Å": "Ge 0.000 0.000 0.000; C 0.243 0.339 1.901; H -0.628 -0.008 2.456; H 1.124 -0.187 2.269; H 0.376 1.408 2.077; C 1.565 0.559 -1.012; H 1.723 1.632 -0.893; H 1.427 0.335 -2.069; H 2.452 0.034 -0.657; C -1.621 0.832 -0.675; H -2.488 0.475 -0.118; H -1.555 1.915 -0.565; H -1.758 0.595 -1.730; S -0.333 -2.195 -0.316; H 0.846 -2.560 0.211"}}, {"species": "GeMe3", "name": "trimethylgermanium", "formula": "C3H9Ge", "spin": "doublet", "⟨S²⟩_in_ωB97M-V": 0.751, "starts_relaxed": {"by the learned potential": 16, "by DFT, until clearly higher": 1}, "in_PBE0-D3(BJ)": {"bonds_to_the_centre": [{"ligand": "Me", "count": 3, "distances_Å": {"Ge–C": 1.962}, "bond_order": 0.94, "relaxed_force_constant_N_per_m": 238, "ligand's_intrinsic_charge_e": -0.24}], "angles_degrees": {"C–Ge–C": [110]}, "centre's_charge_e": {"intrinsic": 0.71, "Bader": 1.12}, "centre's_intrinsic_spin_population": 0.85, "dipole_moment_D": 0.63, "highest_filled_level_eV": -5.24, "orbital_gap_eV": 3.33, "zero_point_energy_kJ_per_mol": 285.1, "entropy_at_298_K_J_per_mol_K": 354, "strongest_harmonic_infrared_bands_[cm⁻¹,km/mol]": [[592, 64], [840, 120], [3043, 33], [3132, 24], [3158, 20]], "atoms_Å": "Ge 0.000 0.000 0.000; C 1.305 0.403 -1.408; H 0.815 0.469 -2.379; H 1.784 1.363 -1.193; H 2.074 -0.368 -1.454; C -1.364 1.409 0.058; H -0.885 2.368 0.274; H -2.096 1.201 0.838; H -1.881 1.484 -0.898; C 0.912 -0.106 1.733; H 1.391 0.853 1.950; H 1.676 -0.882 1.718; H 0.201 -0.328 2.529"}}, {"species": "SH", "name": "sulfanyl radical", "formula": "HS", "smiles": "[SH]", "spin": "doublet", "⟨S²⟩_in_ωB97M-V": 0.753}], "run_times": ["search over shapes, conformers and spins, with the learned potential OrbMol-v2, 3 runs (2 to 15 atoms): 11 to 67 s each on 4 vCPUs (AMD EPYC).", "PBE0-D3(BJ) relaxations and vibrations, in the DFT code (15 atoms): 130 s on 8 vCPUs (AMD EPYC).", "single points in four functionals, with PBE0's charges and bond orders, in the DFT code (15 atoms): 80 s on 8 vCPUs (AMD EPYC).", "PBE0-D3(BJ) relaxations and vibrations, in the DFT code, 2 runs (2 to 13 atoms): 5 to 67 s each on 4 vCPUs (AMD EPYC).", "single points in four functionals, with PBE0's charges and bond orders, in the DFT code, 2 runs (2 to 13 atoms): 8 to 63 s each on 4 vCPUs (AMD EPYC).", "CCSD(T) in a triple-zeta basis, and MP2 in a quadruple-zeta one, in the DFT code, 2 runs (13 to 15 atoms): 80 to 96 s each on 16 vCPUs (AMD EPYC).", "CCSD(T) in a triple-zeta basis, and MP2 in a quadruple-zeta one, in the DFT code (2 atoms): 4 s on 4 vCPUs (AMD EPYC).", "PBE0-D3(BJ) single points of the two unrelaxed fragments, in the DFT code (13 atoms): 6 s on 4 vCPUs (AMD EPYC)."]}